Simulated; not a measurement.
{"formula": "MoPt9Zn2", "space_group": "P4/mmm", "property": "relaxed structure and formation energy", "method": {"name": "r²SCAN", "program": "our DFT code", "known_error": "On alloys and other crystals with few anions or none in our tests, it missed measured formation enthalpies by 0.05 eV per atom and volumes by 1.5% on average. Its competing phases and elements may have used any of our builds. Put on one zero, their energies agreed within 0.13 meV per atom in nine of ten, but about one magnetic run in fifty ended in another state."}, "notes": ["A learned potential took the relaxation's first steps, and DFT finished it. No distortion of lower symmetry was looked for, except any that an order of spins or orbitals brings, so the crystal may be unstable against one.", "The values with spin–orbit coupling rest on a further run, with no atom moved and the spins started along c. All the others leave it out. In our tests on six compounds, our DFT code and VASP differed by 0.01 eV per atom on average in the coupling's effect on the formation energy.", "The hull is built from a list of measured and predicted phases of these elements, in the same method. Most of those were relaxed by a learned potential and then loosely by DFT, which in a few left the potential's cell as it was.", "In our tests the cohesive energies of 22 transition metals missed by 0.4 eV per atom on average, and a compound carries its elements' errors in proportion.", "The states at the Fermi level are averaged over about 0.1 eV.", "A label such as Pt1 counts that element's sites, in the structure's order.", "The formation energy is relative to bcc Mo, fcc Pt and hcp Zn.", "Our list of phases has no other structure of this formula, so none was compared."], "caution": "Some of these results are doubtful; see the notes after them.", "values": {"formation_energy_eV_per_atom": -0.371, "energy_above_hull_meV_per_atom": 0, "cohesive_energy_eV_per_atom": 5.35, "band_gap_eV": 0.0, "states_at_fermi_level_per_eV_per_atom": 0.69, "unenhanced_sommerfeld_coefficient_mJ_per_K2_per_mol_of_atoms": 1.63, "density_g_per_cm3": 18.39, "volume_Å3_per_atom": 14.92, "magnetic_order": "ferromagnetic", "kind_of_order_is_decided_in_this_method": false, "net_moment_μB_per_formula_unit": 0.39, "formation_energy_with_spin_orbit_eV_per_atom": -0.35, "band_gap_with_spin_orbit_eV": 0.0, "states_at_fermi_level_with_spin_orbit_per_eV_per_atom": 0.71, "dimensions_of_bonding": 3, "is_polar": false, "nearest_neighbours_Å": {"Pt–Zn": 2.71, "Mo–Pt": 2.75, "Pt–Pt": 2.75}, "neighbours": {"Mo": "12 Pt (8 at 2.75 and 4 at 2.77 Å) [cuboctahedron]", "Pt1": "8 Pt at 2.75 Å and 4 Mo at 2.77 Å [cuboctahedron]", "Pt2": "4 Zn at 2.71 Å and 8 Pt (4 at 2.76 and 4 at 2.77 Å) [cuboctahedron]", "Pt3": "8 Pt (4 at 2.76 and 4 at 2.77 Å) and 4 Zn at 2.77 Å [cuboctahedron]", "Pt4": "2 Mo at 2.75 Å, 8 Pt (2 at 2.75 and 6 at 2.77 Å) and 2 Zn at 2.82 Å [cuboctahedron]", "Zn": "12 Pt (4 at 2.71, 4 at 2.77 and 4 at 2.82 Å) [cuboctahedron]"}, "shortest_distances_of_other_pairs_Å": {"Zn–Zn": 3.75, "Mo–Mo": 3.91, "Mo–Zn": 3.97}, "lowest_mixture_of_other_formulas": [{"formula": "MoPt12Zn3", "space_group": "P4/mmm", "share_of_atoms": 0.667, "formation_energy_eV_per_atom": -0.367, "structure_is_from": "Alexandria"}, {"formula": "MoPt6Zn", "space_group": "P4/mmm", "share_of_atoms": 0.333, "formation_energy_eV_per_atom": -0.361, "structure_is_by_analogy": true}], "energy_above_that_mixture_meV_per_atom": -6}, "structure": {"cell": {"a": 3.913, "c": 11.687}, "sites": [["Mo", "1a", 0, 0, 0], ["Pt", "1c", 0.5, 0.5, 0], ["Pt", "2e", 0, 0.5, 0.5], ["Pt", "2h", 0.5, 0.5, 0.3335], ["Pt", "4i", 0, 0.5, 0.1652], ["Zn", "2g", 0, 0, 0.3395]], "relaxed_in": "r²SCAN", "before_relaxation": {"source": "a calculated one from the Alexandria database", "space_group": "P4/mmm", "cell": {"a": 3.947, "c": 11.788}, "sites": [["Mo", "1a", 0, 0, 0], ["Pt", "1c", 0.5, 0.5, 0], ["Pt", "2e", 0, 0.5, 0.5], ["Pt", "2h", 0.5, 0.5, 0.3329], ["Pt", "4i", 0, 0.5, 0.1645], ["Zn", "2g", 0, 0, 0.3389]]}}, "notes_on_the_results": {"notes": ["The relaxed crystal is itself among the listed phases, one from Alexandria.", "The magnetic order is undecided, since the lowest states are too close to rank with confidence. DFT often gives a metal weak moments that the real one lacks, so this one's may not be real."]}, "run_times": {"relaxation_and_ground_state": ["The learned potential PET-MAD, first guess at the structure, which DFT may not use (12 atoms): 10 s on 4 vCPUs (AMD EPYC).", "Our DFT code, r²SCAN single point, 4 runs (12 atoms): from 17 s (50 k-points, spin-polarised) to 43 s (324 k-points, spin-polarised, light settings) on 4 vCPUs (AMD EPYC), summing to 1.7 min.", "Our DFT code, r²SCAN single point, 6 runs (spin-polarised): from 17 s (24 atoms, 128 k-points, light settings) to 46 s (24 atoms, 324 k-points) on 16 vCPUs (AMD EPYC), summing to 2.4 min.", "Our DFT code, r²SCAN relaxation (12 atoms, 196 k-points, spin-polarised, 5 steps): 19 s on 16 vCPUs (AMD EPYC).", "Our DFT code, r²SCAN single point, 3 runs (spin-polarised, light settings): from 55 s (24 atoms, 128 k-points) to 4.3 min (48 atoms, 81 k-points) on 16 vCPUs (AMD EPYC), summing to 6.2 min.", "Our DFT code, r²SCAN single point with band energies (12 atoms, 648 k-points, bands at 126 k-points, spin-polarised): 30 s on 16 vCPUs (AMD EPYC).", "Our DFT code, r²SCAN single point with density of states (12 atoms, 128 k-points, 1,024-point k-mesh for the density of states, spin-polarised): 23 s on 16 vCPUs (AMD EPYC).", "Our DFT code, r²SCAN+SOC single point with density of states (12 atoms, 128 k-points, 1,024-point k-mesh for the density of states): 51 s on 16 vCPUs (AMD EPYC).", "Together these used 3.0 vCPU-hours."]}}